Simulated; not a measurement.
{"subject": "Segregation of B as an interstitial to the coincidence interface of B20 CoSi(001) with Ti(0001)", "series": ["Guests as interstitials at the coincidence interface of B20 CoSi(001) with Ti(0001), in which the guest changes", "B as an interstitial at the interfaces of CoSi (B20), in which the other material or the faces that meet changes"], "method": "Plane-wave PAW r²SCAN, at a cutoff of 510 eV, with no spin–orbit coupling, zero-point energy or entropy. The periodic cell has 204 sites and one guest for every 1.15 nm² of the interface, 8.8 Å from its images. Its size is fixed, and its second interface, whose atoms are held, is 13.6 Å away across the CoSi. The learned potential PET-MAD proposed forms at the interface from 66 starts. r²SCAN relaxed 6 of those forms, mostly the likeliest to be lowest. The perfect crystal, in a cell of 128 sites, was searched likewise. Throughout, the perfect crystal included, the guest is an added atom. It may prefer another sort of site, which isn't compared here. A guest beside a vacancy wasn't tried, and a large one may lie lower there. Nor was it tried on the sites of the Ti or inside that, where it may lie lower. Relaxations ran to 0.015 eV/Å, looser than the program's default, on 3 k-points with a Gaussian smearing of 0.25 eV. Each energy is a single point on 22 k-points, at a smearing of 0.15 eV, with a search for lower electronic states, extrapolated to no smearing. In those the program solves a few k-points and interpolates to the rest, which isn't its default, and the search's trials take a coarser mesh. The other cells' meshes are about as dense. The other methods are such single points on r²SCAN's lowest structures, scaled to their own volume of CoSi: PBEsol (390 eV, lengths × 1.0007) and RPBE (390 eV, lengths × 1.0174). Neighbours are an element's atoms up to 1.25 times as far as its nearest. A Bader charge is left out where the program warned that the basins are ill-defined. A segregation energy is a form's energy less that of the guest's lowest form in the perfect crystal, so a negative one means that the interface binds it. The perfect crystal's lowest form was also relaxed in r²SCAN in a cell of 432 sites. That changes its lowest energy by -0.20 eV in r²SCAN, and the segregation energies count from there. PBEsol and RPBE take r²SCAN's change. Whether the guest would dissolve or precipitate isn't tested.", "known_errors": "In our tests on 6 cases at interfaces, twice the area moved the lowest segregation energy by 0.04 eV on average (8% of the mean size, and at most 0.11 eV), and the change in the work of separation by 0.07 eV on average (8% of the mean size, and at most 0.18 eV). Harder searches on other potentials found a form over 0.05 eV lower, in the bulk or at the interface, in none of 20 random cases, and on the faces in 4 of 20. None of those tests had a compound wire or SiO2. An added guest in a conducting compound has many forms. ", "lab_check": "Too few measurements could be compared to pass or fail our segregation energies at interfaces. Against the only one, a loosely measured enthalpy at Al's interface with Al₂O₃, r²SCAN bound the guest too weakly, by 57% of the measured size.", "clean_interface": {"method": "r²SCAN", "surface_cells_of_wire_and_partner": [6, 15], "angle_between_their_shortest_lattice_vectors_deg": 0.0, "wire_strain_percent": 0, "partner_principal_strains_percent": [3.4, -0.5], "wire_thickness_A": 13.6, "partner_thickness_A": 8.8, "wire_atoms_in_a_full_layer": 24, "wire_atoms_added_at_the_interface": 0, "wires_outer_layers": [{"atoms": 24, "spacing_from_the_partners_first_layer_A": 2.34}], "pairs_across_the_interface": {"Co-Ti": {"shortest_A": 2.24, "within_3.43_A": {"pairs_per_nm2": 28.6, "mean_A": 2.86}}, "Si-Ti": {"shortest_A": 2.48, "within_3.25_A": {"pairs_per_nm2": 24.3, "mean_A": 2.77}}}, "work_of_separation_J_m2": 3.89, "work_of_parting_one_layer_within_the_wire_J_m2": 3.43, "partner": "Every layer of it has distorted, by 0.4 to 0.59 Å.", "doubts": ["Some of these results are doubtful; see the notes after them."], "found_by": "learned potentials' searches over translations and the number of the wire's formula units, with the lowest forms relaxed in r²SCAN. The orientation and termination were chosen, and the interface was kept sharp.", "notes_on_the_results": {"doubts": ["It has an electronic state 0.20 eV a cell below the one in which it was relaxed."]}}, "doubts": ["Some of these results are doubtful; see the notes after them."], "in_the_perfect_crystal": [{"form": "interstitial", "r²SCAN": {"nearest_site_of_the_clean_cell_A": 1.64, "guest_to_neighbours_A": {"Si": [1.95, 1.95, 1.95], "Co": [1.98, 1.98, 1.98, 2.09]}, "guest_Voronoi_volume_A3": 7.0, "largest_move_of_the_host_A": 0.31, "guest_Bader_charge_e": -1.66}}], "at_the_interface": [{"form": "interstitial, 1.8 Å from the plane, towards the Ti", "such_places_per_nm2": 0.87, "r²SCAN": {"nearest_site_of_the_clean_cell_A": 1.81, "guest_to_neighbours_A": {"Ti": [2.13, 2.17, 2.23, 2.24, 2.32, 2.43]}, "guest_Voronoi_volume_A3": 11.4, "largest_move_of_the_host_A": 0.38, "segregation_energy_eV": -3.63}}, {"form": "interstitial, 0.6 Å from the plane, towards the Ti", "such_places_per_nm2": 0.87, "r²SCAN": {"nearest_site_of_the_clean_cell_A": 1.83, "guest_to_neighbours_A": {"Si": [2.03], "Co": [2.15], "Ti": [2.2, 2.25, 2.27, 2.36, 2.37]}, "guest_Voronoi_volume_A3": 10.4, "largest_move_of_the_host_A": 0.52, "segregation_energy_eV": -3.46}}, {"form": "interstitial, 0.7 Å from the plane, towards the Ti", "such_places_per_nm2": 0.87, "r²SCAN": {"nearest_site_of_the_clean_cell_A": 1.23, "guest_to_neighbours_A": {"Co": [2.07], "Si": [2.16], "Ti": [2.2, 2.29, 2.33, 2.36, 2.41]}, "guest_Voronoi_volume_A3": 10.8, "largest_move_of_the_host_A": 1.09, "guest_Bader_charge_e": -1.59, "segregation_energy_eV": -3.38}}, {"form": "interstitial, 0.6 Å from the plane, towards the Ti", "such_places_per_nm2": 0.87, "r²SCAN": {"nearest_site_of_the_clean_cell_A": 1.6, "guest_to_neighbours_A": {"Co": [1.98], "Si": [2.11], "Ti": [2.19, 2.24, 2.31, 2.36, 2.36]}, "guest_Voronoi_volume_A3": 10.0, "largest_move_of_the_host_A": 0.61, "segregation_energy_eV": -3.26}}, {"form": "interstitial, 0.1 Å from the plane", "such_places_per_nm2": 0.87, "r²SCAN": {"nearest_site_of_the_clean_cell_A": 1.87, "guest_to_neighbours_A": {"Co": [2.03, 2.07], "Si": [2.11, 2.4], "Ti": [2.18, 2.2, 2.38, 2.66]}, "guest_Voronoi_volume_A3": 9.9, "largest_move_of_the_host_A": 0.54, "segregation_energy_eV": -2.59}}], "lowest_form": {"segregation_energy_eV": {"r²SCAN": -3.63, "PBEsol": -3.4, "RPBE": -3.18}, "agreement": "The methods agree on the sign. In r²SCAN, PBEsol and RPBE the interface binds the guest. They span 0.45 eV, or 12% of the largest."}, "cohesion": {"method": "The cell is parted between its two materials by 13 Å of vacuum, with a dipole correction, and relaxed. The change in the work of separation is the guest's energy on the faces less that in its lowest form at the interface (Rice and Wang's measure), so a positive one strengthens it and a negative one embrittles it. This is ideal brittle parting, with no plasticity, and it matters only as far as the guest gathers there. r²SCAN relaxed 7 of the potential's forms on the faces. The two materials stay joined at the cell's second interface.", "lab_check": "This sort missed its lab check, of the sign of a guest's effect on adhesion. With the guest in the lowest form that counted on either face, r²SCAN (in some cases r²SCAN+rVV10) had the right sign in 12 of 13 cases where it lowers a measured adhesion, and in 6 of 11 where it raises one (3 of 11 before we found values on oxides' faces unsound, and stopped counting them). With the guest kept on the wire's face those were 9 of 13 and 9 of 11. Most of the measurements are loose, and a bare face can be far more reactive than a real one.", "doubts": ["Some of these results are doubtful; see the notes after them."], "with_the_guest_on_the_face_of_the_wire": {"form": "added, 1.0 Å beneath the outermost plane of the face of CoSi, on a site of Si, whose atom it has pushed out", "r²SCAN": {"site_without_the_guest": {"neighbours": "6 Co at a mean 2.38 Å and 5 Si at a mean 2.76 Å"}, "guest_off_that_site_A": 0.53, "guest_to_neighbours_A": {"Co": [2.04, 2.12, 2.21, 2.28, 2.33], "Si": [2.08, 2.41, 2.43]}, "guest_Voronoi_volume_A3": 9.3, "largest_move_of_the_host_but_for_the_pushed_atom_A": 0.19, "guest_Bader_charge_e": -0.49, "change_in_work_function_eV": 0.06, "segregation_energy_eV": -1.88}, "change_in_work_of_separation_eV_per_guest": {"r²SCAN": 1.75, "PBEsol": 1.49, "RPBE": 1.49}, "at_this_coverage": {"r²SCAN": {"J_m2": 0.24, "percent_of_the_clean_work": 6.3}}, "agreement": "The methods agree on the sign. In r²SCAN, PBEsol and RPBE it raises the work of this parting, which isn't the easiest. They span 0.26 eV, or 15% of the largest."}, "with_the_guest_on_the_face_of_the_other_material": {"form": "added, 0.9 Å beneath the outermost plane of the face of Ti", "r²SCAN": {"guest_to_neighbours_A": {"Ti": [2.1, 2.17, 2.18, 2.27, 2.31, 2.39]}, "guest_Voronoi_volume_A3": 10.8, "largest_move_of_the_host_A": 0.65, "change_in_work_function_eV": 0.02, "segregation_energy_eV": -3.27}, "change_in_work_of_separation_eV_per_guest": {"r²SCAN": 0.36, "PBEsol": 0.32, "RPBE": 0.32}, "at_this_coverage": {"r²SCAN": {"J_m2": 0.05, "percent_of_the_clean_work": 1.3}}, "agreement": "The methods agree on the sign. In r²SCAN, PBEsol and RPBE it raises the work of separation of the interface. They span 0.04 eV, or 11% of the largest."}, "notes_on_the_results": {"doubts": ["In r²SCAN, PBEsol and RPBE, on the faces, the cell without the guest is magnetic, and the guest can change its moments.", "The clean CoSi parts more easily within itself, so this isn't where the joint would break, and its own atoms may also gain by staying on the other face."]}}, "structure": {"about": "The lowest form at the interface, relaxed in r²SCAN, in Å, from the guest outwards. The interface is normal to z.", "cell": [[8.764, 0.0, 0.0], [-4.382, 13.147, 0.0], [-0.557, 0.852, 22.426]], "atoms": "B 0.00 0.00 0.00; Ti -0.97 -0.55 1.82; Ti -1.17 1.43 -1.14; Ti 0.12 -1.93 -1.12; Ti 1.82 1.08 -0.73; Ti 1.74 -0.98 1.18; Ti 0.10 2.09 1.24; Ti -2.37 -1.23 -0.50; Ti -2.64 1.66 1.25; Ti 0.06 -3.18 1.34; Si 1.54 -1.28 -3.00; Si 0.17 0.82 -3.58; Co -2.07 0.69 -3.01; Co 2.48 0.77 -2.91; Ti 1.67 0.95 3.44; Ti 3.41 -1.67 -1.15; Co -0.74 -1.38 -3.73; Ti 0.20 3.97 -0.94; Ti 0.78 -1.72 3.68; Ti -1.03 1.47 3.76; Si 1.49 2.90 -2.85; Ti -4.08 0.95 -1.21; Ti 3.47 2.14 1.59; Si -3.08 -1.33 -2.89; Ti -2.56 -3.53 1.18; Ti 1.88 -4.12 -0.54; Ti 4.43 -0.49 1.23; Ti -2.53 3.89 -0.41; Ti -2.74 -1.64 3.41; Co -0.74 2.96 -3.63; Ti -0.95 -4.59 -1.04; Ti 1.83 4.29 1.34; Co -2.09 -3.41 -2.79; Si 0.13 -3.51 -3.45; Ti 3.51 -3.09 1.54; Si -2.96 2.93 -2.76; Co 2.39 -3.50 -2.76; Ti -0.86 4.81 1.65; Ti 3.44 -1.14 3.67; Ti 0.72 3.59 3.71; Ti -3.67 1.02 3.69; Co 1.45 -0.43 -5.09; Ti -1.01 -3.81 3.79; Co 3.62 -1.37 -3.87; Ti -0.96 -0.71 5.47; Ti -2.76 3.60 3.41; Si -2.05 1.69 -5.08; Si -4.22 0.86 -3.81; Ti 1.69 -4.31 3.42; Si 2.31 1.71 -5.10; Co -2.93 -0.51 -5.11; Si -0.70 -0.50 -5.88; Ti -0.92 -5.75 1.64; Si -2.06 -2.69 -5.05; Co -2.05 5.12 -2.75; Co 0.17 1.74 -5.91; Si 2.29 -2.70 -5.09; Ti 1.92 -0.61 5.90; Si 0.15 5.24 -3.41; Ti 0.54 1.97 5.96; Co 2.38 5.19 -2.73; Ti 4.67 -4.19 -1.05; Si 1.45 -5.68 -2.75; Co 1.44 3.94 -4.94; Co 0.17 -2.65 -5.91; Ti -5.37 3.48 -1.10; Ti 1.83 6.26 -0.53; Ti -4.36 4.74 1.38; Ti 1.74 -6.23 1.26; Ti -1.09 6.42 -1.05; Si 4.49 -3.48 -3.64; Ti 3.34 1.94 5.62; Co -0.75 -5.77 -3.61; Ti 0.62 -3.24 6.10; Co -2.93 3.91 -4.95; Ti -2.50 2.25 6.09; Si -0.70 3.90 -5.77; Co -5.13 2.96 -3.73; Co 1.43 -4.81 -4.91; Si 3.69 -0.50 -5.96; Ti -2.60 -2.83 5.93; Ti 3.36 -3.09 5.46; Ti -3.69 -0.29 6.12; Ti -1.08 4.64 5.40; Ti 1.67 6.22 3.52; Ti 4.49 -5.73 1.29; Ti -4.22 6.05 -0.99; Co -4.20 1.75 -5.96; Co -2.01 0.81 -7.21; Si 1.49 -1.34 -7.28; Ti 5.11 -4.22 3.63; Si -4.25 5.18 -3.52; Si -0.70 -4.88 -5.79; Co 2.36 0.83 -7.22; Co 3.62 -5.74 -3.63; Ti -5.41 4.09 3.85; Si -1.30 0.48 7.73; Co -0.40 -1.75 7.71; Si -2.88 -1.35 -7.29; Co 4.56 -2.66 -5.95; Si 1.49 3.08 -7.20; Ti 1.46 4.94 6.17; Si -2.07 6.07 -4.95; Si 0.13 0.86 -8.06; Ti -3.62 6.24 3.73; Ti 3.43 -6.40 3.73; Si 2.32 6.07 -4.96; Ti -1.02 -5.96 5.63; Co -0.74 -1.39 -8.13; Co -2.01 -3.58 -7.19; Co -0.43 2.75 7.86; Si -2.87 3.07 -7.21; Co 2.36 -3.58 -7.19; Si 3.68 -4.88 -5.80; Si 3.13 0.48 7.82; Co 0.18 6.13 -5.84; Ti -3.76 4.80 6.11; Co 0.89 0.44 8.57; Ti 1.95 -5.80 6.08; Si 5.86 -5.70 -2.78; Co -0.74 3.02 -8.06; Si -5.08 3.90 -5.82; Si 0.12 -3.53 -8.05; Si 1.77 -1.86 8.41; Co 3.98 -1.86 7.70; Si -1.29 -4.11 7.75; Si -2.62 -1.81 8.44; Si 1.80 2.60 8.45; Co 3.63 -1.39 -8.14; Co -2.02 5.21 -7.12; Co 5.84 -4.83 -4.95; Co 2.36 5.22 -7.13; Si -4.25 0.86 -8.08; Si 1.49 -5.70 -7.19; Si -1.47 4.77 7.84; Si 3.07 -4.09 7.78; Co -3.50 0.45 8.67; Si -2.61 2.58 8.71; Co -4.20 6.13 -5.84; Co -4.68 2.68 7.80; Co 1.44 -0.47 -9.41; Ti 5.05 -5.39 6.05; Si 0.13 5.26 -7.99; Co 0.86 -4.01 8.67; Si -2.06 1.68 -9.40; Si 2.32 1.68 -9.42; Co -2.94 -0.48 -9.40; Si 4.50 -3.53 -8.06; Co -0.75 -5.75 -8.06; Co -1.30 -0.51 9.88; Co -0.30 -6.21 7.83; Co 0.90 4.79 8.76; Co -5.14 3.02 -8.07; Si -2.06 -2.71 -9.46; Si 2.31 -2.71 -9.46; Si -0.41 1.73 9.98; Co 1.45 3.93 -9.33; Si -0.69 -0.53 -10.27; Si -0.44 -2.67 9.94; Co 3.07 -0.54 9.90; Co -0.45 6.81 7.85; Co 0.17 1.72 -10.27; Si -4.26 5.26 -7.99; Co -2.94 3.93 -9.32; Co 3.63 -5.75 -8.06; Co 1.44 -4.84 -9.36; Co 0.17 -2.66 -10.33; Co -3.52 4.79 8.87; Si 0.93 -0.50 10.72; Co 5.26 -4.01 8.59; Co -1.30 3.89 10.05; Si -5.59 4.78 7.98; Si 5.87 -5.71 -7.19; Si -0.69 3.88 -10.17; Si 3.68 -0.53 -10.28; Si 3.95 -2.68 9.94; Si 1.78 6.89 8.45; Co 1.80 1.65 10.86; Co -1.32 -4.94 9.93; Co -4.21 1.71 -10.26; Si -4.82 1.71 10.02; Co -2.56 1.65 10.88; Si -3.44 -0.50 10.76; Co 1.82 -2.73 10.83; Si -2.07 6.08 -9.36; Si -0.71 -4.89 -10.24; Si -2.62 6.88 8.71; Si 2.31 6.08 -9.38; Co -2.57 -2.73 10.81; Co 3.11 -4.92 9.97; Si 0.94 3.89 10.86; Co 4.56 -2.67 -10.32; Si -0.42 6.08 10.08; Si 0.93 -4.86 10.82; Si 3.68 -4.89 -10.23; Co 0.18 6.13 -10.23; Si -5.08 3.88 -10.19; Co 5.83 -4.84 -9.37; Si -3.44 3.89 10.91; Co -5.70 3.82 10.04; Co 1.81 6.05 10.92; Co -4.21 6.13 -10.23; Si -4.84 6.10 10.10; Co -2.57 6.05 10.95; Si 5.32 -4.87 10.79"}, "notes_on_the_results": {"doubts": ["r²SCAN gives CoSi moments here that are probably that functional's error, and which have moved its values at such interfaces by up to about 30%. So the other methods are the better guide.", "In its lowest form at the interface the guest has slipped into or just under the first layer of the Ti, and deeper places there may be lower still.", "In r²SCAN, at the interface, the final single point has forces of up to 0.26 eV/Å, so the form may lie somewhat lower.", "In r²SCAN, at the interface, the cell without the guest is magnetic, which may be an artefact."]}, "run_times": ["relaxations with the learned potential PET-MAD, which propose the guest's sites, 4 runs (128 to 204 atoms): 216 to 873 s each on 16 vCPUs (AMD EPYC, Intel Xeon).", "r²SCAN relaxation, 4 runs (128 to 129 atoms): 77 to 394 s each on 8 vCPUs (AMD EPYC).", "r²SCAN single point, with a search for lower electronic states, in the DFT code, 4 runs (128 to 204 atoms): 32 to 570 s each on one H200.", "r²SCAN single point, with a search for lower electronic states, in the DFT code (129 atoms): 543 s on 16 vCPUs (Intel Xeon).", "PBEsol stresses of the perfect crystal, for its lattice, in the DFT code (8 atoms): 11 s on 16 vCPUs (AMD EPYC).", "PBEsol single point, with a search for lower electronic states, in the DFT code, 2 runs (128 to 129 atoms): 222 to 338 s each on 16 vCPUs (AMD EPYC, Intel Xeon).", "RPBE stresses of the perfect crystal, for its lattice, in the DFT code (8 atoms): 11 s on 16 vCPUs (AMD EPYC).", "RPBE single point, with a search for lower electronic states, in the DFT code, 2 runs (128 to 129 atoms): 271 to 288 s each on 16 vCPUs (AMD EPYC).", "r²SCAN relaxation, 12 runs (204 to 205 atoms): 259 to 1,595 s each on 16 vCPUs (AMD EPYC, AMD EPYC 9755, Intel Xeon).", "r²SCAN single point, with a search for lower electronic states, in the DFT code, in which at least one calculation stopped for want of memory (204 atoms): 12,739 s on 16 vCPUs (Intel Xeon).", "r²SCAN single point, with a search for lower electronic states, in the DFT code, 5 runs (205 atoms): 1,858 to 4,331 s each on 32 vCPUs (AMD EPYC, Intel Xeon).", "PBEsol single point, with a search for lower electronic states, in the DFT code, 3 runs (205 atoms): 26 to 72 s each on one H100.", "PBEsol single point, with a search for lower electronic states, in the DFT code, 2 runs (204 atoms): 26 to 52 s each on one H200.", "RPBE single point, with a search for lower electronic states, in the DFT code, 3 runs (205 atoms): 60 to 67 s each on one H100.", "RPBE single point, with a search for lower electronic states, in the DFT code, 2 runs (204 atoms): 42 to 53 s each on one H200.", "r²SCAN relaxation (204 atoms): 47 s on one H200.", "r²SCAN relaxation, 11 runs (204 to 433 atoms): 20 to 133 s each on one H100.", "r²SCAN single point, with a search for lower electronic states, in the DFT code, 5 runs (129 to 433 atoms): 39 to 279 s each on one H100."]}